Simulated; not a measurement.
{"formula": "BaV6O11", "space_group": "Cc", "property": "the elastic constants, and the bulk, shear and Young's moduli", "method": {"name": "small strains, starting from the crystal as relaxed in PBE+U (U = 2.4 eV on V)", "program": "our DFT code", "run_in": "PBE+U", "as_run": ["Our DFT code strained the relaxed crystal, in PBE+U."], "in_general": "The cell is strained slightly along each independent direction, its atoms are relaxed, and the elastic constants are read from the stresses, in the ground state's own method and magnetic order. The moduli are Hill's means for a dense polycrystal at 0 K. They say how a perfect crystal gives at first, and nothing of when it yields or breaks. Our DFT code, VASP or ABINIT gives the forces and stresses, and our own scripts fit the constants to them. Outside our DFT code they also relax the atoms, and they correct VASP's stress for its cutoff."}, "notes": ["Our DFT code strained the relaxed crystal, in PBE+U."], "caution": "Some of these results are doubtful; see the notes after them.", "structure": {"cell": {"a": 5.888, "b": 10.22, "c": 13.444, "beta": 90.12}, "sites": [["Ba", "4a", 0, 0.1646, 0], ["V", "4a", 0.0002, 0.0006, 0.7499], ["V", "4a", 0.0009, 0.4982, 0.1028], ["V", "4a", 0.2498, 0.2509, 0.7493], ["V", "4a", 0.2511, 0.2497, 0.2493], ["V", "4a", 0.4984, 0.0009, 0.397], ["V", "4a", 0.5, 0.3323, 0.9979], ["O", "4a", 0.001, 0.3527, 0.5], ["O", "4a", 0.0081, 0.3254, 0.1715], ["O", "4a", 0.0103, 0.1633, 0.3336], ["O", "4a", 0.2229, 0.4247, 0.9973], ["O", "4a", 0.2379, 0.0839, 0.8261], ["O", "4a", 0.2399, 0.087, 0.1732], ["O", "4a", 0.2605, 0.4131, 0.3255], ["O", "4a", 0.2652, 0.4164, 0.6726], ["O", "4a", 0.2753, 0.0762, 0.501], ["O", "4a", 0.49, 0.3362, 0.1657], ["O", "4a", 0.4931, 0.1744, 0.3284]], "relaxed_in": "PBE+U (U = 2.4 eV on V)", "starting_structure": "a calculated one from the Materials Project"}, "values": {"bulk_modulus_in_GPa": null, "shear_modulus_in_GPa": null, "Young's_modulus_in_GPa": null}, "notes_on_the_results": {"notes": ["Stiffness: no reliable result. A strained cell lies 0.4 meV per atom lower than it would if its stress were linear in the strain, so the stresses give no reliable elastic constants. That can happen where a strain lets an open shell's orbitals or spins settle into another state, or where the crystal is near an instability.", "A linear fit to the stresses all the same gives, in GPa, C₁₁ = 270, C₁₂ = 165, C₁₃ = 89.7, C₂₂ = 257, C₂₃ = 113, C₃₃ = 242, C₄₄ = 69.1, C₅₅ = 74.6, C₆₆ = 12.7, C₁₅ = 1.5, C₂₅ = −0.9, C₃₅ = 5.1, C₄₆ = 1.6 (atoms relaxed under strains of about 1%, x along a and y in the plane of a and b). Hill's mean of those gives a bulk modulus of 165 GPa and a shear modulus of 46.8 GPa. These numbers may be far off, and don't count as results."]}, "run_times": {"this_calculation": ["Our DFT code, PBE+U relaxation in a fixed cell for the elastic constants, 9 runs (36 atoms, 147 k-points, spin-polarised): from 3.3 min (1 step) to 33 min (15 steps) on 16 vCPUs, summing to 3.0 h.", "Our DFT code, PBE+U single point for the elastic constants (36 atoms, 147 k-points, spin-polarised): 1.9 min on 16 vCPUs (AMD EPYC).", "Together these used 48 vCPU-hours."]}}